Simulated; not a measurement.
{"formula": "Cu2BS3", "space_group": "Cmc2_1", "property": "Bader charges", "method": {"name": "r²SCAN, with Bader's analysis of the density", "program": "our DFT code", "known_error": "In our tests on over 100 crystals, our DFT code's and VASP's mean charges of an element differed by 0.01 e in the median, and by about 0.3 e at most, in perchlorates, where our DFT code's match a calculation with all the electrons."}, "notes": ["A Bader charge is not an oxidation state: in a salt it's usually smaller, and in an alloy it also counts how the atoms share the space.", "Our own script averages the atoms' charges, and gives any maximum of the density on a bond between two like atoms of a non-metal or metalloid to those atoms.", "Electrons between the atoms, as in an electride, count as an atom's unless the density has a maximum there."], "caution": "The crystal's structure or ground state is in some doubt; see the notes after the results.", "values": {"mean_charges_e": {"Cu": 0.61, "B": 1.56, "S": -0.92}, "mean_basin_volumes_Å3": {"Cu": 12.5, "B": 4.1, "S": 20.7}}, "structure": {"cell": {"a": 10.412, "b": 6.106, "c": 5.745}, "sites": [["Cu", "8b", 0.1591, 0.1588, 0], ["B", "4a", 0, 0.3486, 0.4774], ["S", "4a", 0, 0.3637, 0.8327], ["S", "8b", 0.1506, 0.1936, 0.3853]], "relaxed_in": "r²SCAN", "starting_structure": "a calculated one from the Alexandria database"}, "ground_state": {"method": "r²SCAN", "program": "our DFT code", "energy_above_hull_meV_per_atom": 18, "magnetic_order": "none"}, "notes_on_the_results": {"notes": ["The remaining notes are on the crystal's structure and ground state.", "Another structure of this formula, one built by analogy with a form of Cu₂GaS₃, in space group Cc, lies 16 meV per atom below the crystal."]}, "run_times": {"this_property": ["Our DFT code, r²SCAN single point with Bader charges (12 atoms, 504 k-points): 21 s on 16 vCPUs (AMD EPYC)."]}}